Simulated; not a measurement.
{"formula": "V3Ge", "space_group": "Pm-3n", "property": "the formation energy and the cohesive energy", "method": {"name": "the RPA on formation and cohesion, starting from the crystal as relaxed in r²SCAN", "program": "VASP 6.6.1", "as_run": ["VASP calculated the energy by the RPA, with exact exchange, on r²SCAN's orbitals, for the structure that r²SCAN relaxed, and moved no atom."], "by_quantity": ["formation energy: RPA"], "in_general": "Exact exchange plus correlation in the random-phase approximation (RPA), on r²SCAN's orbitals, for the relaxed crystal, its elements and most free atoms, without vibrations. It takes metals and magnets. In our tests it missed 41 measured formation enthalpies by 0.05 eV per atom on average, and r²SCAN by 0.07. Twelve light insulators' cohesive energies were 0.1 to 0.4 eV per atom below the measurements in Goldzak et al. (2022). VASP gives the exchange and correlation energies. In a second check, our DFT code repeats them for the crystal and most elements, but no free atom. Our own scripts combine and extrapolate runs with several cutoffs, k-meshes, boxes and frozen cores.", "caveats": ["The error is judged from the changes with the k-mesh and from tests against a second program. It leaves out the RPA's own error.", "The RPA's orbitals, r²SCAN's and not PBEsol's, were chosen here partly because they matched measured energies and volumes slightly better, in tests that may have included this crystal."]}, "notes": ["VASP calculated the energy by the RPA, with exact exchange, on r²SCAN's orbitals, for the structure that r²SCAN relaxed, and moved no atom.", "The exact exchange has a correction for the frozen outer core of Ge, from separate runs with and without those shells in the valence.", "The error is judged from the changes with the k-mesh and from tests against a second program. It leaves out the RPA's own error. Between two forms of one formula the elements cancel, which usually leaves an error of 0.01 to 0.025 eV per atom. The calculations went as far as 64 k-points for V₃Ge, with reduced cutoffs on the finest mesh."], "structure": {"cell": {"a": 4.735}, "sites": [["V", "6c", 0.25, 0, 0.5], ["Ge", "2a", 0, 0, 0]], "relaxed_in": "r²SCAN", "starting_structure": "a measured one from the Crystallography Open Database"}, "values": {"formation_energy_by_the_RPA_in_eV_per_atom": -0.38, "cohesive_energy_by_the_RPA_in_eV_per_atom": null}, "notes_on_the_results": {"notes": ["Formation energy by the RPA: −0.38 ± 0.03 eV per atom, from bcc V (space group Im-3m) and Ge (space group Fd-3m), whose energies were found beforehand. Solid V and Ge are as r²SCAN+rVV10 relaxed them.", "r²SCAN itself gives a formation energy of −0.384 eV per atom.", "There is no cohesive energy by the RPA, since this set-up has no energy for a free atom of V. r²SCAN itself gives a cohesive energy of 4.86 eV per atom.", "V₃Ge was run without spin, as is any gapless alloy with at most 0.5 μB on an atom and a net 0.15 per atom, and the error has no allowance for its moments."], "on_the_method": {"uncertainty_of_the_calculation": {"formation energy": "0.03 eV per atom"}}}, "run_times": {"this_calculation": ["Choice of k-meshes: 1 s on 4 vCPUs (AMD EPYC).", "VASP, r²SCAN ground state (8 atoms, 12×12×12 k-mesh): 2.6 min on 16 vCPUs (AMD EPYC).", "VASP, RPA@r²SCAN total energy with its ground state (8 atoms, 2×2×2 k-mesh, 460 eV cutoff, all bands, 307 eV response cutoff): 16 min on 32 vCPUs (Intel Xeon).", "VASP, EXX@r²SCAN energy with its ground state, 2 runs (8 atoms, 2×2×2 k-mesh): 43 to 46 s each on 16 vCPUs (AMD EPYC).", "VASP, RPA@r²SCAN total energy at reduced cutoffs with its ground state, 2 runs (8 atoms, 380 eV cutoff, bands to 220 eV, 150 eV response cutoff): 2.7 min (2×2×2 k-mesh) and 7.5 min (3×3×3 k-mesh) on 16 vCPUs (AMD EPYC).", "VASP, RPA@r²SCAN total energy at reduced cutoffs with its ground state (8 atoms, 4×4×4 k-mesh, 380 eV cutoff, bands to 220 eV, 150 eV response cutoff): 21 min on 32 vCPUs (AMD EPYC).", "Together these used 23 vCPU-hours."]}}